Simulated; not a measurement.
{"formula": "BaTm2ZnO5", "space_group": "Pnma", "property": "the electronic and static permittivities, Born charges and optical vibrations at Γ", "method": {"name": "the dielectric response, starting from the crystal as relaxed in r²SCANh", "program": "our DFT code", "run_in": "r²SCANh", "as_run": ["Our DFT code calculated the response to a field and the vibrations at Γ by perturbation theory in r²SCANh, for the relaxed crystal. The force constants come from a coarser k-mesh than usual, and are corrected by the change that r²SCAN shows between the two."], "by_quantity": ["birefringence: r²SCANh, of the electrons alone, at long wavelengths; in size", "refractive index: r²SCANh, of the electrons alone, at long wavelengths"], "in_general": "Perturbation theory gives the electronic permittivity and, except in most magnets, the Born charges. Where it can't take the ground state's functional, another stands in. Harmonic vibrations give the ions' part. Against measurements, r²SCAN's electronic permittivity was typically 5% off (HSE06's 2%), at worst 31% high or 66% low, and the top frequency 3%. Across 120 crystals, r²SCAN's static permittivity was typically 4% off below 20, and 21% above. Our DFT code gives the electrons' response and force constants. A repeat uses VASP. Our own scripts take slopes where runs give only forces or Berry phases, impose symmetry and sum rules, find the modes, and apply Gonze and Lee's formulas.", "caveats": ["Our PAW files hold the 4f electrons of Tm in the core, as those of a trivalent ion, so its 4f moments and levels are left out unless a method treats that shell by name."]}, "notes": ["Our DFT code calculated the response to a field and the vibrations at Γ by perturbation theory in r²SCANh, for the relaxed crystal. The force constants come from a coarser k-mesh than usual, and are corrected by the change that r²SCAN shows between the two."], "structure": {"cell": {"a": 12.143, "b": 5.628, "c": 6.956}, "sites": [["Ba", "4c", 0.1009, 0.25, 0.078], ["Tm", "4c", 0.208, 0.25, 0.6212], ["Tm", "4c", 0.4257, 0.25, 0.9008], ["Zn", "4c", 0.3491, 0.25, 0.3091], ["O", "4c", 0.3978, 0.25, 0.5787], ["O", "8d", 0.066, 0.5006, 0.6637], ["O", "8d", 0.2247, 0.5003, 0.3615]], "relaxed_in": "r²SCANh", "starting_structure": "a measured one from the Crystallography Open Database"}, "values": {"electronic_permittivity": 3.98, "static_permittivity": 17.5, "refractive_index": 1.994, "birefringence": 0.013, "lowest_optical_vibration_at_Γ_in_cm⁻¹": 55, "highest_vibration_at_Γ_without_the_longitudinal_shift_in_cm⁻¹": 629, "highest_vibration_at_Γ_with_the_longitudinal_shift_in_cm⁻¹": 629}, "notes_on_the_results": {"notes": ["Electronic permittivity ε∞, with the ions held: 4.00 along a, 3.98 along b and 3.95 along c, with a mean of 3.98. Well below the gap and above the vibrations, the mean gives a refractive index of 1.994, and the birefringence is 0.013.", "Born charges in e, as means over directions, with their range over an element's sites: Ba +2.77, Tm +3.64 to +3.75, Zn +2.07, O −2.47 to −2.41.", "Static permittivity, with the ions free and the cell held: 16.5 along a, 18.6 along b and 17.2 along c, with a mean of 17.5. Of the 13.5 that the ions add to the mean, 1.97 comes from the vibration at 287 cm⁻¹ (kinetic energy 80% O and 12% Tm), 1.73 from that at 230 cm⁻¹ (89% O and 11% Zn) and 1.56 from that at 300 cm⁻¹ (79% O and 17% Zn). The lowest vibration that adds 0.1 or more is at 76 cm⁻¹ (68% Ba and 27% Tm), and adds 0.10. The polar vibrations' mean frequency, weighted by what each adds and taken over inverse squares, is 182 cm⁻¹.", "Optical vibrations at Γ, without the longitudinal shift, run from 55 to 629 cm⁻¹, and number 105. The lowest one's kinetic energy is 54% Tm, 21% Ba and 16% O, and the highest one's 99% O. With the field that a long polar wave brings, the polar vibrations reach 627 cm⁻¹ at most, so the highest frequency is still the 629 of one that isn't polar."]}, "run_times": {"this_calculation": ["Our DFT code, r²SCANh DFPT Γ-point phonons with their ground state (36 atoms, 8 k-points): 52 min on 16 vCPUs (AMD EPYC).", "Our DFT code, r²SCAN DFPT Γ-point phonons with their ground state, 2 runs (36 atoms): 9.4 min (8 k-points) and 14 min (24 k-points) on 16 vCPUs (Intel Xeon).", "Our DFT code, r²SCANh single point (36 atoms, 8 k-points): 90 s on 16 vCPUs (Intel Xeon).", "Our DFT code, r²SCANh DFPT permittivity and Born charges with their ground state (36 atoms, 8 k-points): 15 min on 16 vCPUs (Intel Xeon).", "Together these used 25 vCPU-hours."]}}